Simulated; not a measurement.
{"formula": "KB6", "space_group": "Pm-3m", "property": "relaxed structure and ground state", "method": {"name": "HSEsol", "program": "dft", "in_general": "The crystal is relaxed with density functional theory in a plane-wave PAW code, using HSEsol, a hybrid of PBEsol with a quarter of exact exchange at short range, with spin. DFT starts from a learned potential's guess (PET-MAD or PET-OMat) where that lies near the starting structure, and from the starting structure too where the guess goes far. A few collinear magnetic orders are tried wherever a moment survives, and the relaxation keeps the starting symmetry unless such an order lowers it. All this is at 0 K, for perfectly ordered crystals, without zero-point energy, spin–orbit coupling, a Hubbard U or long-range dispersion forces. Here r²SCAN relaxes each crystal first and searches its magnetic orders. HSEsol then relaxes it again on a coarser k-mesh, and its energy is corrected to the usual mesh by the change that r²SCAN shows between the two. In HSE06, where we tested it, that leaves an error of about 2 meV per atom in an insulator, and up to 20 in a metal. Where both functionals give a crystal no moments and a gap of over 0.15 eV, and r²SCAN shows that the coarser mesh displaces its structure, that is corrected in the same way.", "caveats": ["HSEsol keeps HSE06's screening length, which HSE06's authors chose partly by its agreement with 13 solids' measured band gaps."]}, "notes": ["HSEsol began from r²SCAN's result, and ran on a coarser k-mesh. Its energy is corrected to the usual mesh by the change that r²SCAN shows between the two, which in a metal leaves it uncertain by 5 to 20 meV per atom."], "values": {"volume_Å3_per_atom": 10.51, "density_g_per_cm3": 2.35, "formation_energy_eV_per_atom": 0.016, "band_gap_eV": 0.0, "magnetic_order": "none"}, "structure": {"cell": {"a": 4.19}, "sites": [["K", "1a", 0, 0, 0], ["B", "6f", 0.1989, 0.5, 0.5]], "relaxed_in": "HSEsol", "starting_structure": "a calculated one from the Materials Project", "before_relaxation": {"space_group": "Pm-3m", "cell": {"a": 4.212}, "sites": [["K", "1a", 0, 0, 0], ["B", "6f", 0.1989, 0.5, 0.5]]}}, "notes_on_the_results": {"notes": ["Relaxed KB₆: space group Pm-3m, 7 atoms in the primitive cell, 10.51 Å³ per atom, 2.35 g/cm³", "Neighbours: K has 24 B at 3.08 Å. B has 5 B (1 at 1.67 and 4 at 1.78 Å) and 4 K at 3.08 Å.", "Formation energy: 0.016 eV per atom, from bcc K (space group Im-3m) and α-rhombohedral B (space group R-3m).", "Magnetism: no moments.", "r²SCAN had relaxed the crystal to 10.66 Å³ per atom.", "Band gap (HSEsol): none, so it is a metal."]}, "run_times": {"this_calculation": ["r²SCAN single point, 6 runs (7 atoms): from 3 s (500 k-points, light settings) to 5 s (1,372 k-points) on 4 vCPUs (AMD EPYC), summing to 24 s.", "r²SCAN relaxation (7 atoms, 500 k-points, 5 steps): 5 s on 4 vCPUs (AMD EPYC).", "HSEsol relaxation (7 atoms, 256 k-points, 4 steps): 41 s on 16 vCPUs (Intel Xeon).", "Together these used 13 vCPU-minutes."]}}